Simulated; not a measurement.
{"material": "amorphous SiO₂/largely crystalline HfO₂ with an oxide layer of 75% V and 25% Mg", "family": "dipole layers between amorphous silica and largely crystalline hafnia", "design": {"dopant": "Mg", "codopant": "V", "share": 75}, "added_cations_1e14_per_cm2": {"Mg": 1.81, "V": 5.44}, "method": "Learned potentials made this structure. NEP89 quenched the two films, and PET-MAD relaxed them, and then, with every mass set to 25 u, melted the middle of the stack at 5000 K, held it at 3200 K for 4.5 ps, cooled it to 1400 K in 9 ps and then to 100 K, and relaxed it. r²SCAN at 500 eV (PAW, Γ point, dipole correction) then relaxed it for up to 12 steps, towards 0.12 eV/Å. Atoms tagged 0 stayed where the potentials put them, and those tagged 2 moved as one body. The undoped stacks' and crystalline oxides' values were calculated beforehand in the DFT code, with the same PAW files. A threshold shift is the vacuum step of a blank, which is the same stack with a layer of HfO₂, less this stack's.", "check_against_measurements": "This method missed its check: for six elements, differences between mean shifts were 0.32 V off, where 0.25 was allowed and predicting no change gives 0.44. That supports a large change's direction, and not its size. The other quantities are unchecked. No measured shift was compared for V.", "limits": "There is no silicon channel, gate metal or fixed charge, and the layer was put at the interface by hand. The potentials have no explicit long-range electrostatics. PET-MAD's energies favour large dipoles more than r²SCAN's do, so it probably exaggerates differences between layers. The slab's free faces can set its gap. The melt's height is fixed by an assumed volume for each oxide, which the added thickness mostly repeats.", "note": "This is one small glass. Its step scatters from glass to glass by 0.6 to 1.2 V, depending on the layer, so only the mean of many is a prediction. A state's shares are as the DFT code divides it among the atoms, and another division would give other shares.", "zero_of_the_shifts": "The blank only adds HfO₂ to HfO₂, which should shift nothing, yet its vacuum step lies 0.26 ± 0.05 V from that of the stack with no layer, for an unknown cause. So the zero of these shifts is unsure by about that much, and those from the blank were mostly more negative than the measured ones. This layer's mean shift is negative from the blank and positive from the stack with no layer, so the calculation doesn't show which way it moves a threshold.", "threshold_shift_of_all_cells_V": {"mean": -0.154, "standard_error": 0.07, "cells": 122, "mean_from_the_stack_with_no_layer": 0.121}, "r2SCAN": {"vacuum_step_hafnia_less_silica_eV": -1.732, "slab_gap_eV": 2.065, "highest_filled_state_shares": {"O": 0.96, "Si": 0.02, "Hf": 0.02, "V": 0.0, "Mg": 0.0}, "lowest_empty_state_shares": {"O": 0.26, "Si": 0.0, "Hf": 0.03, "V": 0.71, "Mg": 0.0}, "threshold_shift_V": 0.766, "largest_force_left_eV_per_angstrom": 0.094, "dopants": {"Mg": {"effective_coordination_number": 5.53, "oxygen_bond_angstrom": 2.125, "share_of_its_oxygens_on_Si": 0.09, "share_of_its_oxygens_on_Hf": 0.91}, "V": {"effective_coordination_number": 3.93, "oxygen_bond_angstrom": 1.732, "share_of_its_oxygens_on_Si": 0.25, "share_of_its_oxygens_on_Hf": 0.54}}, "Si_O_Si_bridges": 43, "oxygens_on_one_Si": 9, "O_O_bonds": 0}, "HSE06_on_that_structure": {"vacuum_step_hafnia_less_silica_eV": -1.834, "slab_gap_eV": 3.223}, "structure_from_the_learned_potentials": {"cell_angstrom": [10.5, 10.5, 30.0], "elements": "O Si Si Si O O O Si O O O O O O O Si O O Si Si O O Si O O Si O O Si O Si O Si O Si O O O Si O O O O O Si Si O O O Si O O O O Si O O Si O O O O O Si O Si O Si Si Si O O O O Hf O O O Hf Hf O Hf O Hf Hf O O Hf O O O O Hf O O O O Hf Hf O O O Hf O O Hf O O O O Hf O Hf Hf O O Hf Hf Hf O O O O O O O O O Hf O O Hf Hf Hf Hf O O O O Hf O O O O O V O V Mg V O O O O O O V O O O O V Mg O O O O O V", "tags": "0001010110010101001110110111000101111000000100001001010101111010110001011212121111122222121211121222222211212221121212112122121111212212112221111111111111111111111111111", "positions_angstrom": [[7.743, 0.365, 5.822], [9.655, 6.299, 8.441], [7.18, 1.645, 6.697], [8.691, 6.813, 11.38], [1.966, 5.513, 6.024], [2.689, 4.261, 9.86], [10.245, 7.582, 7.656], [2.099, 8.189, 12.195], [10.143, 10.07, 10.498], [6.762, 8.245, 5.628], [7.498, 1.3, 8.275], [10.468, 0.475, 13.704], [8.402, 5.485, 7.79], [5.78, 8.58, 14.461], [0.429, 5.288, 8.362], [9.241, 1.544, 13.439], [3.124, 0.401, 7.048], [3.268, 7.054, 7.786], [0.228, 9.43, 14.15], [2.34, 5.08, 11.221], [7.174, 6.352, 11.033], [9.973, 4.476, 6.071], [5.674, 6.835, 11.252], [5.51, 8.41, 11.719], [5.882, 6.712, 7.615], [10.286, 4.482, 12.794], [8.675, 8.376, 11.877], [7.424, 10.052, 10.312], [1.796, 0.036, 7.918], [5.55, 1.588, 6.498], [4.544, 6.226, 8.373], [2.051, 9.636, 11.384], [3.195, 3.532, 8.465], [9.445, 6.756, 9.958], [1.439, 3.883, 15.297], [2.921, 3.723, 14.669], [5.526, 3.645, 13.976], [1.057, 1.199, 8.813], [6.973, 10.341, 8.824], [4.412, 6.795, 5.488], [4.245, 4.676, 7.991], [9.366, 8.758, 5.636], [4.045, 2.17, 8.574], [3.489, 4.64, 12.259], [7.913, 9.271, 6.217], [8.308, 4.665, 6.393], [7.144, 5.593, 5.589], [2.264, 9.379, 8.964], [0.832, 2.409, 15.524], [2.872, 6.86, 6.209], [5.365, 10.351, 8.466], [4.769, 6.437, 9.981], [7.734, 9.245, 7.865], [3.349, 8.286, 13.248], [6.051, 6.814, 6.003], [0.907, 4.49, 11.647], [7.751, 3.126, 6.367], [8.699, 9.905, 11.295], [9.393, 8.822, 14.841], [6.598, 10.339, 16.908], [0.721, 8.325, 13.056], [1.903, 3.441, 7.453], [9.314, 5.746, 12.42], [0.908, 4.65, 6.93], [2.184, 6.781, 11.343], [4.939, 7.996, 13.221], [0.64, 10.018, 6.947], [0.274, 8.526, 6.456], [4.538, 0.976, 7.616], [1.214, 10.174, 10.094], [1.712, 7.989, 5.818], [8.421, 0.606, 12.365], [5.166, 7.682, 17.092], [2.141, 5.749, 22.69], [9.836, 2.318, 20.266], [10.114, 2.253, 22.484], [8.611, 9.143, 18.632], [2.142, 9.249, 22.693], [4.828, 2.473, 20.39], [4.677, 5.736, 20.366], [7.9, 4.91, 14.538], [9.843, 5.631, 20.364], [3.476, 4.104, 20.384], [3.607, 9.248, 24.091], [6.272, 0.505, 22.989], [7.387, 2.256, 22.692], [4.859, 5.754, 22.507], [6.272, 7.503, 22.989], [10.243, 7.605, 17.01], [4.902, 0.502, 24.464], [1.529, 9.56, 15.128], [7.718, 4.005, 24.508], [9.819, 9.218, 20.343], [5.959, 4.073, 20.9], [0.826, 5.774, 18.931], [7.384, 9.254, 22.694], [2.968, 1.832, 19.583], [3.607, 2.247, 24.091], [8.864, 2.253, 24.072], [10.156, 7.503, 24.438], [7.716, 0.506, 24.506], [10.113, 5.752, 22.484], [3.606, 5.748, 24.089], [4.859, 9.253, 22.508], [7.573, 7.954, 16.702], [9.992, 1.904, 16.878], [2.459, 7.497, 24.507], [6.125, 2.228, 18.928], [2.459, 3.998, 24.507], [4.903, 7.499, 24.464], [1.028, 0.498, 22.972], [3.214, 9.83, 19.584], [1.976, 7.492, 19.209], [1.027, 3.998, 22.969], [0.831, 9.255, 19.054], [2.459, 0.498, 24.512], [4.751, 5.278, 17.113], [8.864, 5.752, 24.071], [2.162, 4.03, 18.749], [5.748, 0.51, 20.8], [10.158, 4.0, 24.44], [8.716, 7.455, 20.54], [10.155, 0.503, 24.439], [4.903, 4.002, 24.465], [6.068, 7.385, 20.833], [4.86, 2.255, 22.508], [8.675, 0.475, 20.502], [6.003, 5.714, 18.774], [4.86, 9.073, 20.49], [0.737, 7.478, 20.867], [2.142, 2.247, 22.693], [7.396, 7.402, 18.99], [1.027, 7.499, 22.969], [8.863, 9.252, 24.072], [7.2, 0.488, 18.975], [7.386, 5.753, 22.692], [8.683, 3.93, 20.32], [0.713, 3.948, 20.791], [7.717, 7.503, 24.506], [6.272, 4.004, 22.99], [10.112, 9.253, 22.484], [8.475, 1.996, 14.856], [0.822, 0.622, 20.712], [9.743, 10.454, 16.759], [9.114, 3.853, 16.612], [5.864, 8.924, 16.248], [1.368, 4.662, 16.729], [9.154, 8.778, 16.628], [10.137, 5.589, 17.19], [2.569, 9.662, 16.483], [2.524, 8.229, 17.313], [0.467, 4.727, 14.257], [6.483, 4.1, 16.704], [1.964, 0.504, 17.49], [8.659, 5.817, 18.571], [3.752, 3.668, 17.607], [1.989, 0.448, 19.279], [3.508, 7.489, 20.556], [9.634, 2.972, 12.756], [4.406, 5.781, 15.215], [5.192, 6.378, 12.809], [7.732, 3.695, 15.518], [7.385, 3.949, 18.709], [4.167, 9.895, 16.058], [3.362, 5.948, 18.599], [0.598, 2.501, 18.562], [6.168, 9.156, 19.065], [8.612, 1.943, 18.447], [4.255, 4.622, 13.89]]}, "structure_after_r2SCAN": {"cell_angstrom": [10.5, 10.5, 30.0], "elements": "O Si Si Si O O O Si O O O O O O O Si O O Si Si O O Si O O Si O O Si O Si O Si O Si O O O Si O O O O O Si Si O O O Si O O O O Si O O Si O O O O O Si O Si O Si Si Si O O O O Hf O O O Hf Hf O Hf O Hf Hf O O Hf O O O O Hf O O O O Hf Hf O O O Hf O O Hf O O O O Hf O Hf Hf O O Hf Hf Hf O O O O O O O O O Hf O O Hf Hf Hf Hf O O O O Hf O O O O O V O V Mg V O O O O O O V O O O O V Mg O O O O O V", "tags": "0001010110010101001110110111000101111000000100001001010101111010110001011212121111122222121211121222222211212221121212112122121111212212112221111111111111111111111111111", "positions_angstrom": [[7.743, 0.365, 5.822], [9.655, 6.299, 8.441], [7.18, 1.645, 6.697], [8.673, 6.752, 11.371], [1.966, 5.513, 6.024], [2.663, 4.228, 9.852], [10.245, 7.582, 7.656], [2.035, 8.116, 12.144], [10.114, 10.03, 10.472], [6.762, 8.245, 5.628], [7.498, 1.3, 8.275], [10.383, 0.327, 13.685], [8.402, 5.485, 7.79], [5.698, 8.414, 14.453], [0.429, 5.288, 8.362], [9.183, 1.425, 13.414], [3.124, 0.401, 7.048], [3.268, 7.054, 7.786], [0.15, 9.279, 14.111], [2.223, 5.048, 11.176], [7.163, 6.309, 10.986], [9.973, 4.476, 6.071], [5.667, 6.778, 11.236], [5.478, 8.345, 11.719], [5.882, 6.712, 7.615], [10.21, 4.38, 12.757], [8.654, 8.314, 11.871], [7.393, 9.982, 10.299], [1.796, 0.036, 7.918], [5.55, 1.588, 6.498], [4.544, 6.226, 8.373], [1.999, 9.586, 11.386], [3.195, 3.532, 8.465], [9.459, 6.725, 9.968], [1.334, 3.679, 15.237], [2.817, 3.467, 14.62], [5.391, 3.463, 13.821], [1.057, 1.199, 8.813], [6.973, 10.341, 8.824], [4.412, 6.795, 5.488], [4.245, 4.676, 7.991], [9.366, 8.758, 5.636], [4.045, 2.17, 8.574], [3.316, 4.632, 12.277], [7.913, 9.271, 6.217], [8.308, 4.665, 6.393], [7.144, 5.593, 5.589], [2.264, 9.379, 8.964], [0.671, 2.228, 15.458], [2.872, 6.86, 6.209], [5.365, 10.351, 8.466], [4.745, 6.405, 9.976], [7.734, 9.245, 7.865], [3.282, 8.152, 13.202], [6.051, 6.814, 6.003], [0.798, 4.412, 11.576], [7.751, 3.126, 6.367], [8.673, 9.832, 11.267], [9.326, 8.648, 14.804], [6.565, 10.118, 16.853], [0.655, 8.2, 13.002], [1.903, 3.441, 7.453], [9.244, 5.658, 12.417], [0.908, 4.65, 6.93], [2.08, 6.733, 11.254], [4.871, 7.872, 13.181], [0.64, 10.018, 6.947], [0.274, 8.526, 6.456], [4.538, 0.976, 7.616], [1.192, 10.149, 10.083], [1.712, 7.989, 5.818], [8.361, 0.529, 12.327], [5.081, 7.428, 17.032], [1.909, 5.495, 22.625], [9.649, 2.087, 20.197], [9.882, 2.0, 22.418], [8.492, 8.882, 18.564], [1.91, 8.996, 22.628], [4.63, 2.219, 20.322], [4.5, 5.493, 20.3], [7.766, 4.712, 14.471], [9.665, 5.392, 20.292], [3.283, 3.883, 20.336], [3.376, 8.994, 24.025], [6.04, 0.251, 22.924], [7.156, 2.002, 22.626], [4.628, 5.5, 22.441], [6.04, 7.249, 22.924], [10.164, 7.388, 16.965], [4.671, 0.248, 24.398], [1.457, 9.395, 15.082], [7.486, 3.751, 24.442], [9.647, 8.97, 20.275], [5.754, 3.818, 20.833], [0.669, 5.503, 18.876], [7.153, 9.001, 22.629], [2.761, 1.627, 19.542], [3.376, 1.994, 24.026], [8.633, 1.999, 24.006], [9.925, 7.25, 24.373], [7.484, 0.252, 24.441], [9.881, 5.499, 22.418], [3.375, 5.494, 24.023], [4.628, 9.0, 22.442], [7.484, 7.712, 16.636], [9.846, 1.688, 16.818], [2.228, 7.244, 24.442], [5.939, 1.968, 18.869], [2.228, 3.744, 24.441], [4.671, 7.246, 24.399], [0.796, 0.245, 22.906], [3.088, 9.655, 19.538], [1.805, 7.224, 19.126], [0.796, 3.744, 22.904], [0.71, 9.03, 19.035], [2.227, 0.244, 24.446], [4.612, 5.033, 17.061], [8.633, 5.498, 24.006], [2.025, 3.764, 18.678], [5.562, 0.264, 20.748], [9.926, 3.746, 24.374], [8.515, 7.215, 20.488], [9.923, 0.249, 24.374], [4.671, 3.748, 24.4], [5.873, 7.135, 20.765], [4.629, 2.001, 22.443], [8.498, 0.238, 20.414], [5.861, 5.446, 18.72], [4.699, 8.839, 20.421], [0.536, 7.214, 20.784], [1.91, 1.993, 22.628], [7.235, 7.156, 18.914], [0.795, 7.246, 22.904], [8.632, 8.999, 24.006], [7.039, 0.261, 18.892], [7.155, 5.5, 22.627], [8.491, 3.694, 20.242], [0.502, 3.696, 20.743], [7.486, 7.249, 24.44], [6.04, 3.75, 22.924], [9.881, 8.999, 22.418], [8.365, 1.824, 14.815], [0.633, 0.39, 20.658], [9.646, 10.233, 16.748], [9.015, 3.68, 16.548], [5.781, 8.704, 16.221], [1.279, 4.443, 16.676], [9.062, 8.555, 16.586], [10.025, 5.377, 17.122], [2.49, 9.453, 16.448], [2.403, 8.016, 17.274], [0.407, 4.592, 14.215], [6.355, 3.865, 16.627], [1.839, 0.267, 17.45], [8.521, 5.602, 18.496], [3.647, 3.406, 17.583], [1.812, 0.208, 19.236], [3.323, 7.265, 20.459], [9.581, 2.86, 12.748], [4.274, 5.569, 15.174], [5.166, 6.272, 12.764], [7.637, 3.508, 15.468], [7.204, 3.691, 18.646], [4.104, 9.693, 16.091], [3.212, 5.703, 18.519], [0.431, 2.258, 18.5], [6.02, 8.918, 18.997], [8.432, 1.741, 18.353], [4.113, 4.426, 13.849]]}, "run_times": ["melt and quench of 2 cells with the learned potential PET-MAD, 64 runs (169 atoms): 4,422 to 5,879 s each on 4 vCPUs (AMD EPYC).", "r²SCAN relaxation, 128 runs (169 atoms): 109 to 1,428 s each on 16 vCPUs (AMD EPYC, Intel Xeon).", "HSE06 single point, 4 runs (169 atoms): 686 to 1,022 s each on 16 vCPUs (AMD EPYC)."]}